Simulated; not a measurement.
{"formula": "Cs2LaTa6O3Br15", "space_group": "P-31c", "property": "refractive index and optical absorption", "method": {"name": "r²SCAN+rVV10 by independent particles, moved to HSE06's gap, without excitons, local fields, phonons or spin–orbit coupling", "program": "dft", "known_error": "In our tests on 54 crystals with direct gaps over 1.2 eV, it missed the refractive index measured below the gap by 3% on average, while Abbe numbers were about a quarter too high, and absorption near the edge was often only half the measured."}, "notes": ["r²SCAN+rVV10 misplaces the f levels of La, so the transitions from or to them are unreliable.", "The onsets share the error of HSE06's gap. In our tests on 25 oxides of early transition metals to which it gave 2 to 4 eV, HSE06 missed the measured gap, mostly an edge of absorption, by 0.4 eV on average, and was usually too wide.", "The remaining notes are on the crystal's structure and ground state.", "The gap of a halide in r²SCAN+rVV10 is typically 25 to 35% too narrow, by our tests.", "With spin–orbit coupling a gap in r²SCAN+rVV10 is usually too narrow, so it needn't be nearer the real one than the gap without."], "caution": "Some of these results are doubtful; see the notes after them.", "structure": {"cell": {"a": 9.525, "c": 17.85}, "sites": [["Cs", "4f", "1/3", "2/3", 0.5492], ["La", "2c", "1/3", "2/3", 0.25], ["Ta", "12i", 0.0164, 0.1888, 0.1855], ["O", "6h", 0.1801, 0.8199, 0.25], ["Br", "6h", 0.7856, 0.2144, 0.25], ["Br", "12i", 0.019, 0.2237, 0.9156], ["Br", "12i", 0.075, 0.4715, 0.1161]], "relaxed_in": "r²SCAN+rVV10", "starting_structure": "a calculated one from the Materials Project"}, "values": {"refractive_index_at_long_wavelengths": 2.29, "electronic_permittivity": 5.24, "refractive_index_at_589_nm": 2.49, "refractive_index_at_589_nm_by_polarisation": {"across c": 2.49, "along c": 2.47}, "birefringence_at_long_wavelengths": 0.011, "birefringence_at_589_nm": 0.027, "abbe_number": null, "onset_of_direct_absorption_at_1_per_μm_eV": 2.2, "onset_above_band_gap_eV": 0.07, "onset_of_direct_absorption_at_10_per_μm_eV": 3.43, "direct_absorption_at_589_nm_per_μm": 0, "efficiency_of_an_ideal_solar_cell_0.5_μm_thick_by_direct_absorption_percent": 16.4}, "ground_state": {"method": "r²SCAN+rVV10", "program": "dft", "energy_above_hull_meV_per_atom": 0, "magnetic_order": "none"}, "notes_on_the_results": {"notes": ["Every transition is moved up by 0.67 eV, which makes the least direct gap 2.14 eV, as in HSE06. That is also its band gap, to within 0.02 eV.", "The transition across r²SCAN+rVV10's least direct gap, at Γ, is forbidden or nearly so: its Kane energy 2|p|²/m is under 0.01 eV. The first transition at that point whose mean Kane energy is 1 eV or more lies 1.13 eV higher.", "Some polarisation reaches 1 per μm at 2.18 eV, and at 2.41 eV all of them do, a spread of 0.24 eV. By axis, it is first reached at 2.18 eV across c and 2.41 eV along c. In between, the strongest absorption falls back to 1.4 per μm, at 2.33 eV.", "Up to 9 eV, the mean ε₂, smoothed by 0.1 eV, has 5 peaks, of which the lowest in energy and the most prominent are 1.1 at 2.9 eV, 4.9 at 3.6 eV, 6.1 at 5.9 eV and 5.6 at 7.2 eV.", "The mean index rises by 0.0631 from 656 to 486 nm, for an Abbe number of 23.6, which doesn't count, since the crystal absorbs at or near those wavelengths.", "Sunlight (AM1.5G) offers 12.0 mA/cm² above the band gap of 2.13 eV, of which a film 500 nm thick on a mirror, with no reflection at its front, absorbs 9.8. With only the radiative loss of a perfect absorber with that gap, a film's efficiency would be 16.4%.", "Spin–orbit coupling, which is left out, narrows the least direct gap by 0.16 eV, and may move the onsets by as much. The absorption at 589 nm could then be much stronger.", "The remaining notes are on the crystal's structure and ground state.", "The ground state's band edges weren't searched for again with spin–orbit coupling, so its gap with that may be too wide."]}, "run_times": {"this_property": ["HSE06 single point with band energies (54 atoms, 4 k-points, bands at 2 k-points): 45 s on 32 vCPUs (AMD EPYC).", "r²SCAN+rVV10 single point with independent-particle optics (54 atoms, 18 k-points, 565 bands, k·p interpolation between the k-points): 2.1 min on 16 vCPUs (AMD EPYC).", "r²SCAN+rVV10 single point with independent-particle optics (54 atoms, 18 k-points, 1 k-point for the optics, 164 empty bands): 59 s on 16 vCPUs (AMD EPYC).", "Together these used 74 vCPU-minutes."]}}